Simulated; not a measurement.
{"title": "The residual resistivity of TaC (rock salt) with H on sites of C, 12.0 for each 100 of all its sites, which is 24% of its C sites", "composition, at.%": {"Ta": 50.0, "C": 38.0, "H": 12.0}, "the perfect crystal": "TaC (rock salt), Fm-3m (225)", "series": ["The residual resistivity of TaC (rock salt) with H on sites of C", "The residual resistivity of TaC (rock salt) with defects, about 12 for each 100 of all the crystal's sites", "The residual resistivity of carbides with H on sites of C, about 12 for each 100 of all the crystal's sites"], "method": "The Kubo–Greenwood formula, summed by our own script on the levels and velocities of plane-wave PAW DFT in VASP 6.6.1, in r²SCAN, PBEsol and LDA, all on structures that PBEsol relaxed at 520 eV on 2×2×2 k-points. Each method has one self-consistent run on each cell, on 8 other inequivalent k-points, at 400 eV, with a Gaussian smearing of 0.1 eV and the PBE PAW datasets H, C and Ta. The runs have no spin, and no moments were tried. A periodic cell conducts perfectly by itself, so each one's conductivity, as a mean over directions, was summed with an added scattering rate η of 0.1 to 0.5 eV (a Lorentzian's half width), and fitted to 1/(ρ + aη) + cη. The result is the cells' mean ρ, and the extrapolation is our own. The atoms are at rest, so it leaves out phonons, as well as grain boundaries, surfaces, spin–orbit coupling and localisation beyond the cell.", "structures found by": "Three supercells of different shapes each had 104 Ta and 104 C sites. In each, 25 random C atoms were replaced by H. Each cell was shaken and relaxed on the learned potential PET-MAD, and PBEsol then relaxed its atoms and its cell. The disorder is frozen in, and wasn't annealed. We didn't calculate whether the crystal would hold so much, or would hold it in this form, so a real film may instead have other defects, clusters or a second phase.", "our tests": "We compared about 680 of our results with about 3 defects for each 100 sites, in PBEsol, with the dilute limit by another method and program, which they needn't match exactly. In hosts with ample carriers, about 530 defects with no spin gave a median of 0.99 times that limit, with four fifths between 0.78 and 1.22 times, and all between 0.3 and 2.5. Another 70 weak scatterers, whose limit is under 5 µΩ·cm, gave 0.8 to 2.3 times, and 34 that were run with spin 0.2 to 1.9. In semimetals and other hosts with few carriers, 46 gave 0.1 to 3.3 times. That leaves out the cases that we call unresolved and ten whose guests lay in another place, and no larger amount was compared. The functionals share these errors, so their spread is no bound on them.", "lab check": "This method narrowly passed its lab check on crystals. r²SCAN (or PBEsol, for three with moments) was off by a factor of 1.32 on average, where our limit for passing is 1.35, against the measured residual resistivities of 21 crystals with 2 to 26% of vacancies or solutes. It gave 0.6 to 1.3 times the measured value, but 3.5 times for one nitride whose perfect crystal is unstable. It put in the right order all ten pairs that differ only in amount, and whose measured values differ by over 20%. None had interstitials or exchanged atoms, and none was of NiAl, TiN, Ru, Mo, Rh or Ir.", "results": {"r²SCAN": {"the residual resistivity, in µΩ·cm": 135, "the same from each cell alone, µΩ·cm": [115, 135, 156], "the same from η of 0.2 to 0.6 eV, µΩ·cm": 139, "the same for the perfect crystal, which should give zero, µΩ·cm": 0.1, "states at the Fermi level, per eV and atom": 0.26, "the perfect crystal's states there": 0.31}, "PBEsol": {"the residual resistivity, in µΩ·cm": 137, "the same from each cell alone, µΩ·cm": [116, 137, 158], "the same from η of 0.2 to 0.6 eV, µΩ·cm": 139, "the same for the perfect crystal, which should give zero, µΩ·cm": 0.1, "states at the Fermi level, per eV and atom": 0.27, "the perfect crystal's states there": 0.32}, "LDA": {"the residual resistivity, in µΩ·cm": 137, "the same from each cell alone, µΩ·cm": [116, 137, 158], "the same from η of 0.2 to 0.6 eV, µΩ·cm": 140, "the same for the perfect crystal, which should give zero, µΩ·cm": 0.1, "states at the Fermi level, per eV and atom": 0.27, "the perfect crystal's states there": 0.32}}, "the methods' range, as % of their mean": 1, "the resistivity over the number of defects for each 100 of all the sites, µΩ·cm": {"r²SCAN": 11, "PBEsol": 11, "LDA": 11}, "the relaxed cells, in PBEsol": {"density, g/cm³": 14.7, "the perfect crystal's density, g/cm³": 14.6, "swelling over the perfect crystal with as many sites, % by volume (unsure by 0.5 points or more)": -2.1, "the largest principal strain of any cell against the perfect crystal, at equal volumes, % (unsure by up to 2 points)": 0.2, "rms move of the atoms from their sites, Å": 0.06, "shortest and typical distance from an atom of the first element to the nearest of the second, Å": {"H–H": [2.81, 3.01], "H–C": [2.93, 3.01], "H–Ta": [2.02, 2.09], "C–C": [3.04, 3.09], "C–Ta": [2.13, 2.16], "Ta–Ta": [3.02, 3.07]}}, "the first cell": {"vectors, Å": [[6.619, -8.828, 6.612], [-11.033, -6.619, 0.004], [4.415, -6.616, -11.015]], "atoms, Å": [["H", 8.83, -13.03, -2.22], ["H", -0.14, -17.57, -2.19], ["H", 0.0, -15.45, -4.53], ["H", 6.78, -11.01, -2.1], ["H", -2.2, -15.55, -2.29], ["H", -2.32, -17.66, -0.06], ["H", 2.04, -8.78, -4.4], ["H", 4.36, -6.61, -4.37], ["H", 0.01, -13.46, -2.19], ["H", 4.58, -11.03, 0.04], ["H", 4.44, -13.28, 2.22], ["H", 6.54, -11.03, 2.05], ["H", -2.1, -8.7, -4.4], ["H", -0.01, -8.88, -2.25], ["H", -6.77, -11.08, -2.18], ["H", 2.34, -11.02, 2.33], ["H", 0.07, -4.54, -2.22], ["H", 6.61, -17.76, -4.5], ["H", 8.93, -15.42, -4.39], ["H", -4.51, -6.5, 0.03], ["H", -8.65, -6.61, 0.0], ["H", -4.41, -8.75, 2.31], ["H", -2.19, -15.43, -6.47], ["H", -2.17, -13.29, -8.83], ["H", 0.02, -11.19, -8.79], ["C", -2.2, -17.66, -4.38], ["C", -2.23, -8.84, -8.78], ["C", 6.6, -15.43, -2.19], ["C", 2.2, -11.02, -6.61], ["C", 4.44, -8.82, -6.61], ["C", -4.41, -13.23, -6.63], ["C", 2.19, -13.23, -4.4], ["C", 4.41, -11.01, -4.39], ["C", -4.38, -15.46, -4.41], ["C", 2.17, -15.44, -2.18], ["C", 4.41, -13.23, -2.16], ["C", -4.43, -8.82, -6.59], ["C", 4.41, -15.42, 0.03], ["C", 6.62, -13.23, 0.02], ["C", -2.22, -11.04, -6.61], ["C", 0.0, -8.81, -6.6], ["C", 2.21, -6.59, -6.63], ["C", -6.62, -11.03, -6.59], ["C", -2.22, -13.23, -4.44], ["C", -0.01, -11.05, -4.43], ["C", -4.42, -11.04, -4.41], ["C", 2.21, -11.02, -2.19], ["C", 4.42, -8.8, -2.19], ["C", -4.38, -13.27, -2.21], ["C", 0.0, -15.45, -0.01], ["C", 2.21, -13.23, 0.01], ["C", -4.41, -15.44, 0.0], ["C", -4.4, -6.59, -4.38], ["C", -2.2, -15.46, 2.21], ["C", 0.02, -6.57, -4.41], ["C", 2.18, -4.43, -4.44], ["C", -6.63, -8.86, -4.42], ["C", -2.21, -11.06, -2.22], ["C", 2.21, -6.61, -2.21], ["C", -2.2, -13.26, -0.01], ["C", 0.01, -11.04, -0.02], ["C", 2.21, -8.82, -0.02], ["C", 4.41, -6.65, -0.02], ["C", -4.4, -11.04, 0.0], ["C", 0.04, -13.26, 2.19], ["C", 4.41, -8.84, 2.23], ["C", -4.4, -13.24, 2.21], ["C", -6.62, -6.64, -2.17], ["C", 2.23, -13.24, 4.44], ["C", 4.41, -11.03, 4.4], ["C", -4.42, -15.45, 4.43], ["C", -4.39, -8.84, -2.18], ["C", -2.2, -6.61, -2.19], ["C", -8.82, -8.83, -2.2], ["C", -2.21, -8.83, -0.03], ["C", -0.02, -6.61, -0.02], ["C", 2.21, -4.41, -0.01], ["C", -6.63, -8.83, 0.01], ["C", -2.19, -11.04, 2.21], ["C", -0.04, -8.82, 2.18], ["C", 2.19, -6.64, 2.2], ["C", -6.62, -11.02, 2.2], ["C", -2.19, -13.25, 4.41], ["C", 0.0, -11.06, 4.43], ["C", 2.19, -8.83, 4.4], ["C", 4.41, -6.59, 4.43], ["C", 0.01, -17.66, -6.58], ["C", -6.62, -4.42, 0.0], ["C", 0.01, -19.83, -4.39], ["C", -2.21, -4.39, -0.02], ["C", -0.02, -2.19, -0.02], ["C", -2.25, -6.61, 2.2], ["C", -0.03, -4.41, 2.19], ["C", -4.4, -15.45, -8.83], ["C", 2.18, -15.44, -6.62], ["C", 4.4, -13.23, -6.6], ["C", 6.62, -11.04, -6.59], ["C", 2.24, -17.67, -4.4], ["C", 4.4, -15.43, -4.41], ["C", 6.61, -13.25, -4.39], ["C", 2.21, -8.8, -8.78], ["C", 4.44, -6.58, -8.78], ["C", -4.42, -11.04, -8.8], ["C", -0.01, -13.23, -6.61], ["Ta", 6.63, -13.26, -6.58], ["Ta", 2.22, -19.84, -4.39], ["Ta", 4.42, -17.68, -4.4], ["Ta", 6.58, -15.4, -4.41], ["Ta", 8.82, -13.2, -4.4], ["Ta", 0.02, -13.24, -8.78], ["Ta", 2.17, -11.01, -8.82], ["Ta", 4.42, -8.8, -8.83], ["Ta", -2.19, -17.62, -6.6], ["Ta", 0.02, -15.45, -6.63], ["Ta", 2.17, -13.24, -6.62], ["Ta", 4.4, -11.01, -6.57], ["Ta", 0.0, -17.69, -4.41], ["Ta", 2.21, -15.44, -4.39], ["Ta", 4.42, -13.21, -4.38], ["Ta", 6.65, -11.05, -4.43], ["Ta", 0.02, -19.88, -2.19], ["Ta", 2.22, -17.65, -2.21], ["Ta", 4.39, -15.45, -2.19], ["Ta", 6.6, -13.27, -2.19], ["Ta", -4.43, -13.25, -8.78], ["Ta", -2.24, -11.0, -8.83], ["Ta", 0.01, -8.76, -8.77], ["Ta", 2.19, -6.67, -8.81], ["Ta", -4.43, -15.43, -6.63], ["Ta", -2.19, -13.21, -6.6], ["Ta", -0.01, -11.02, -6.59], ["Ta", 2.23, -8.81, -6.62], ["Ta", 4.4, -6.61, -6.64], ["Ta", -2.24, -15.46, -4.38], ["Ta", -0.02, -13.23, -4.45], ["Ta", 2.19, -11.08, -4.39], ["Ta", 4.5, -8.86, -4.41], ["Ta", -2.2, -17.63, -2.22], ["Ta", 0.01, -15.49, -2.15], ["Ta", 2.23, -13.24, -2.18], ["Ta", 4.37, -11.01, -2.24], ["Ta", 0.03, -17.66, 0.01], ["Ta", 2.19, -15.41, 0.02], ["Ta", 4.42, -13.23, 0.0], ["Ta", 6.63, -11.03, -0.02], ["Ta", -4.42, -11.05, -6.61], ["Ta", -2.22, -8.83, -6.63], ["Ta", 0.01, -6.59, -6.6], ["Ta", 2.2, -4.42, -6.58], ["Ta", -4.36, -13.25, -4.41], ["Ta", -2.21, -11.07, -4.41], ["Ta", 0.0, -8.82, -4.43], ["Ta", 2.18, -6.58, -4.4], ["Ta", -4.45, -15.45, -2.18], ["Ta", -2.22, -13.22, -2.21], ["Ta", 0.01, -10.99, -2.22], ["Ta", 2.25, -8.81, -2.17], ["Ta", 4.43, -6.65, -2.2], ["Ta", -2.21, -15.45, 0.05], ["Ta", 0.01, -13.25, 0.0], ["Ta", 2.15, -11.04, -0.04], ["Ta", 4.43, -8.84, 0.02], ["Ta", -2.19, -17.66, 2.28], ["Ta", 0.0, -15.46, 2.18], ["Ta", 2.21, -13.24, 2.2], ["Ta", 4.44, -11.01, 2.25], ["Ta", -6.62, -11.01, -4.45], ["Ta", -4.47, -8.83, -4.37], ["Ta", -2.18, -6.6, -4.38], ["Ta", 0.01, -4.39, -4.45], ["Ta", -4.38, -11.04, -2.21], ["Ta", -2.23, -8.82, -2.17], ["Ta", -0.01, -6.61, -2.22], ["Ta", 2.2, -4.41, -2.22], ["Ta", -4.39, -13.26, -0.02], ["Ta", -2.19, -11.03, -0.02], ["Ta", 0.0, -8.83, 0.04], ["Ta", 2.18, -6.63, -0.05], ["Ta", -4.41, -15.46, 2.19], ["Ta", -2.19, -13.24, 2.2], ["Ta", -0.02, -11.03, 2.2], ["Ta", 2.21, -8.83, 2.19], ["Ta", 4.41, -6.62, 2.21], ["Ta", -2.22, -15.46, 4.35], ["Ta", 0.04, -13.25, 4.44], ["Ta", 2.21, -11.02, 4.42], ["Ta", 4.4, -8.85, 4.38], ["Ta", -6.62, -8.78, -2.16], ["Ta", -4.38, -6.64, -2.23], ["Ta", -2.25, -4.4, -2.18], ["Ta", 0.0, -2.15, -2.17], ["Ta", -6.61, -11.02, 0.04], ["Ta", -4.42, -8.87, -0.03], ["Ta", -2.18, -6.61, -0.01], ["Ta", 0.0, -4.41, 0.01], ["Ta", -4.41, -11.02, 2.21], ["Ta", -2.23, -8.82, 2.18], ["Ta", -0.05, -6.63, 2.19], ["Ta", 2.23, -4.39, 2.21], ["Ta", -4.42, -13.25, 4.45], ["Ta", -2.21, -11.02, 4.43], ["Ta", -0.01, -8.85, 4.39], ["Ta", -8.83, -8.86, -0.01], ["Ta", -6.57, -6.62, 0.01], ["Ta", -4.42, -4.43, -0.01], ["Ta", -2.19, -2.24, -0.01], ["Ta", 10.99, -15.41, -4.39], ["Ta", -6.64, -8.84, 2.15]]}, "run_times": ["relaxations with the learned potential PET-MAD, and not DFT, 4 runs (208 atoms): 32 to 41 s each on 4 vCPUs (AMD EPYC, Intel Xeon).", "PBEsol relaxation, in VASP, 4 runs (208 atoms): 468 to 2,854 s each on 32 vCPUs (AMD EPYC, Intel Xeon).", "r²SCAN single point with optical matrix elements, in VASP, 6 runs (208 atoms): 1,004 to 1,733 s each on 32 vCPUs (AMD EPYC, Intel Xeon).", "PBEsol single point with optical matrix elements, in VASP, 6 runs (208 atoms): 798 to 1,098 s each on 32 vCPUs (AMD EPYC).", "LDA single point with optical matrix elements, in VASP, 6 runs (208 atoms): 655 to 1,351 s each on 32 vCPUs (AMD EPYC)."]}